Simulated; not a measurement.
{"formula": "AgInTeSe", "space_group": "Cc", "property": "point defect", "of": {"defect": "Te on Se's site"}, "method": {"name": "HSE06 supercell at one k-point, with the atoms held where r²SCAN+rVV10 left them after a search in PBEsol, and corrected for its size", "program": "VASP 6.6.1, with our DFT code for the band gap and the permittivities, and pydefect 0.10.1 for the correction"}, "notes": ["An electron that might trap itself beside it wasn't sought. Only the nearest neighbours are listed, so longer bonds may be left out.", "The remaining notes are on the crystal's structure and ground state.", "r²SCAN+rVV10 puts Cu's and Ag's filled d levels too high, so such a compound's gap is typically 0.6 to 1.1 eV too narrow, and can close.", "With spin–orbit coupling a gap in r²SCAN+rVV10 is usually too narrow, so it needn't be nearer the real one than the gap without."], "caution": "Some of these results are doubtful; see the notes after them.", "structure": {"cell": {"a": 8.888, "b": 8.899, "c": 7.527, "beta": 125.23}, "sites": [["Ag", "4a", 0, 0.1396, 0], ["In", "4a", 0.0198, 0.383, 0.4984], ["Te", "4a", 0.135, 0.1214, 0.7482], ["Se", "4a", 0.1362, 0.3796, 0.2495]], "relaxed_in": "r²SCAN+rVV10", "starting_structure": "a calculated one from the Open Quantum Materials Database"}, "values": {"host_band_gap_eV": 0.92, "stable_charges": [0], "transition_levels": []}, "ground_state": {"method": "r²SCAN+rVV10", "program": "our DFT code", "energy_above_hull_meV_per_atom": 7, "magnetic_order": "none"}, "notes_on_the_results": {"notes": ["Charges from +2 to −2 were calculated, in a supercell of 48 atoms whose images lie 11.7 Å apart. There, at one mean-value k-point, away from Γ, VASP relaxed 13 defect structures with PBEsol, and then, with r²SCAN+rVV10, the best at each charge that the defect held. A relaxation stops, often at its first step in the second functional, once it is predicted to gain under 4 meV more in the first or 8 meV in the second, and that gain is counted. One that runs out of steps may have up to 50 meV left. The size correction (after Kumagai and Oba) uses a static permittivity of 10.3 to 11.2 by axis, from our DFT code's perturbation theory with r²SCAN. That functional gives this crystal a direct gap of only 0.48 eV, so the permittivity is a rough one, from a coarse k-mesh that avoids the points of high symmetry.", "VASP then ran HSE06 on one of the defect's structures and on the perfect cell, with the atoms held. Those are the states that were stable in r²SCAN or might become so, and the hybrid hasn't tested any other charge. The valence-band top is the perfect cell's highest level, moved by r²SCAN's step from its k-point to the true top, and the gap of 0.9 eV is HSE06's by our DFT code. These values leave out spin–orbit coupling, which narrows the ground state's gap by 0.10 eV.", "The defect is neutral at every Fermi level, with no level found in the gap. No positive state was found to be stable in the gap. No negative state was found to be stable in the gap.", "Counting from the valence-band top, the study from r²SCAN+rVV10's energies, in the same gap, has no level in the gap.", "At a charge of 0, it has 2 Ag at 2.74 Å and 2 In at 2.77 Å, where Se had 2 In at 2.61 Å and 2 Ag at 2.64 Å."], "on_the_method": {"known_error": "This sort of defect wasn't checked systematically, but donors' levels deeper than 0.1 eV were 0.3 eV from measured ones on average, and anion vacancies' 0.5 eV."}}, "run_times": {"this_property": ["Our DFT code, r²SCAN single point, 2 runs (8 atoms): 12 s (36 k-points) and 30 s (180 k-points) on 4 vCPUs (AMD EPYC).", "Our DFT code, r²SCAN single point with band energies (8 atoms, 100 k-points, bands at 146 k-points): 18 s on 16 vCPUs (AMD EPYC).", "Our DFT code, r²SCAN single point with band energies (8 atoms, 100 k-points, bands at 5 k-points): 19 s on 4 vCPUs (AMD EPYC).", "Our DFT code, HSE06 single point with band energies (8 atoms, 75 k-points, bands at 1 k-point): 2.7 min on 16 vCPUs (AMD EPYC).", "Our DFT code, HSE06 single point (8 atoms, 75 k-points): 2.3 min on 16 vCPUs (AMD EPYC).", "Our DFT code, r²SCAN single point with band energies (8 atoms, 75 k-points, bands at 4 k-points): 14 s on 4 vCPUs (AMD EPYC).", "Our DFT code, r²SCAN DFPT permittivity and Born charges with their ground state (8 atoms, 32 k-points): 2.3 min on 16 vCPUs (AMD EPYC).", "Our DFT code, r²SCAN DFPT Γ-point phonons with their ground state (8 atoms, 32 k-points): 12 min on 16 vCPUs (AMD EPYC).", "pydefect, finite-size charge corrections, 11 runs: 2 s each on 4 vCPUs (AMD EPYC), summing to 22 s.", "Its runs, timed or not, include those on the perfect crystal, and the semilocal search for the defect's structures."]}}